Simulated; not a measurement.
{"formula": "LaVSe4", "space_group": "P-1", "property": "orbital make-up of the electronic states", "method": {"name": "r²SCAN+rVV10, with Löwdin's projections of the states", "program": "our DFT code", "known_error": "In our tests on 61 crystals, our DFT code and VASP agreed within 0.05 eV on a centre and 1 point on a share nine times in ten, but another choice of orbitals often changes a share by 10 to 60% of itself, and typically moves a centre by 0.1 eV, or by 0.3 for an early metal's d and 0.7 for a metal's p."}, "notes": ["Our DFT code projects the states on free atoms' orbitals, made orthogonal by Löwdin's method, and our own script averages over energy, so counts and shares are approximate.", "A shell's centre is the mean energy of the middle 80% of its filled states, over all its element's atoms, and its marks are the means around their 10% and 90% points. Its count includes its share of the bonds, so a formally empty shell has one too.", "The shares of the highest filled and the lowest empty state are means over any states that are degenerate with them. Those within 0.3 eV can differ, since a flatter band nearby can outweigh that state.", "The rest of the states lies in shells that aren't named, such as most elements' outer s, or in no orbital, as between the atoms. Most metals' empty p shells aren't projected on, so their neighbours' counts and shares take in part of that weight.", "The d shell of La is wide enough to take in part of the neighbours' states, so its weight in the filled states can be too high.", "The f shell of La is empty in the free atom, so its count is mixed in from other states, and its weight in the filled states depends much on the projection.", "r²SCAN puts the empty f levels of La too low, so their share of the lowest empty states can be too high.", "These states are calculated without spin–orbit coupling, which would split Se 4p.", "The remaining notes are on the crystal's structure and ground state.", "The gap in r²SCAN+rVV10 is typically 20 to 30% too narrow, by our tests."], "values": {"filled_shells": {"La 5d": {"electrons_per_atom": 1.8, "centre_eV": null, "lower_mark_eV": null, "upper_mark_eV": -0.8}, "La 4f": {"electrons_per_atom": 0.2, "centre_eV": -1.33, "lower_mark_eV": -3.0, "upper_mark_eV": -0.4}, "V 3d": {"electrons_per_atom": 3.8, "centre_eV": -2.21, "lower_mark_eV": -4.8, "upper_mark_eV": -1.3}, "Se 4p": {"electrons_per_atom": 4.5, "centre_eV": -2.02, "lower_mark_eV": -3.3, "upper_mark_eV": -0.6}}, "shares_within_0.3_eV_of_the_valence_band_top_percent": {"Se 4p": 87, "V 3d": 5, "La 5d": 4, "La 4f": 3, "the rest": 2}, "shares_within_0.3_eV_of_the_conduction_band_bottom_percent": {"V 3d": 68, "Se 4p": 18, "La 5d": 6, "La 4f": 3, "the rest": 4}, "shares_of_the_highest_filled_state_percent": {"Se 4p": 87, "V 3d": 4, "La 5d": 4, "La 4f": 3, "the rest": 2}, "shares_of_the_lowest_empty_state_percent": {"V 3d": 72, "Se 4p": 15, "La 5d": 6, "La 4f": 2, "the rest": 5}}, "structure": {"cell": {"a": 6.881, "b": 7.057, "c": 7.202, "alpha": 88.35, "beta": 87.15, "gamma": 85.49}, "sites": [["La", "2i", 0.2221, 0.2154, 0.0696], ["V", "2i", 0.2439, 0.714, 0.2076], ["Se", "2i", 0.0257, 0.0889, 0.7276], ["Se", "2i", 0.237, 0.6246, 0.9059], ["Se", "2i", 0.2524, 0.4605, 0.3988], ["Se", "2i", 0.5088, 0.0973, 0.7462]], "relaxed_in": "r²SCAN+rVV10", "starting_structure": "a calculated one from the Open Quantum Materials Database"}, "ground_state": {"method": "r²SCAN+rVV10", "program": "our DFT code", "energy_above_hull_meV_per_atom": 137, "magnetic_order": "none"}, "notes_on_the_results": {"notes": ["Part of La 5d lies far down, among the s bands, which pull its lower mark down to −11.0 eV, and can pull its centre too, which comes out at −2.93 eV, so neither is given as a value.", "Energies are from the valence-band top, and states are counted down to −12 eV, or −17 for La 5d, V 3d and Se 4p. A shell may have gaps between its marks, so its centre is a mean and needn't be a level. Weight in a distant band can pull a mark far out, and the centre too."]}, "run_times": {"this_property": ["Our DFT code, r²SCAN+rVV10 single point with density of states (12 atoms, 4×4×4 k-mesh, 8×8×8 k-mesh for the density of states): 70 s on 16 vCPUs (AMD EPYC)."]}}